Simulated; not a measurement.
{"formula": "Ni4RhPt5", "space_group": "P4/mmm", "property": "orbital make-up of the electronic states", "method": {"name": "r²SCAN, with Löwdin's projections of the states", "program": "our DFT code", "known_error": "In our tests on 61 crystals, our DFT code and VASP agreed within 0.05 eV on a centre and 1 point on a share nine times in ten, but another choice of orbitals often changes a share by 10 to 60% of itself, and typically moves a centre by 0.1 eV, or by 0.3 for an early metal's d and 0.7 for a metal's p."}, "notes": ["Our DFT code projects the states on free atoms' orbitals, made orthogonal by Löwdin's method, and our own script averages over energy, so counts and shares are approximate.", "A shell's centre is the mean energy of the middle 80% of its filled states, over all its element's atoms, and its marks are the means around their 10% and 90% points. Its count includes its share of the bonds, so a formally empty shell has one too.", "Energies are from the Fermi level, and states are counted down to −12 eV. A shell may have gaps between its marks, so its centre is a mean and needn't be a level. Weight in a distant band can pull a mark far out, and the centre too.", "Densities of states are of both spins, and are converged to about 5%, except beside narrow peaks and in dips. Those at the Fermi level are averaged over about 0.1 eV, so beside a steep edge they take in its tail.", "The rest of the states lies in shells that aren't named, such as most elements' outer s, or in no orbital, as between the atoms. Most metals' empty p shells aren't projected on, so their neighbours' counts and shares take in part of that weight.", "These states are calculated without spin–orbit coupling, which would split Pt 5d.", "The remaining notes are on the crystal's structure and ground state.", "The magnetic orders were compared without spin–orbit coupling, which is strong on Rh, and can change which is lowest.", "r²SCAN can give a metal moments that are too large, or that the real one lacks, and can choose the wrong order."], "structure": {"cell": {"a": 2.714, "c": 18.238}, "sites": [["Ni", "2g", 0, 0, 0.2067], ["Ni", "2g", 0, 0, 0.4022], ["Rh", "1a", 0, 0, 0], ["Pt", "1d", 0.5, 0.5, 0.5], ["Pt", "2h", 0.5, 0.5, 0.109], ["Pt", "2h", 0.5, 0.5, 0.3046]], "relaxed_in": "r²SCAN", "starting_structure": "a calculated one from the Alexandria database"}, "values": {"filled_shells": {"Ni 3d": {"electrons_per_atom": 8.7, "centre_eV": -2.06, "lower_mark_eV": -4.4, "upper_mark_eV": -0.5}, "Rh 4d": {"electrons_per_atom": 8.2, "centre_eV": -2.71, "lower_mark_eV": -5.6, "upper_mark_eV": -0.4}, "Pt 5d": {"electrons_per_atom": 9.0, "centre_eV": -3.7, "lower_mark_eV": -6.0, "upper_mark_eV": -1.0}}, "states_at_the_fermi_level_per_eV_per_atom": 0.99, "mean_states_per_eV_per_atom_in_ranges_from_the_fermi_level": {"−1.5 to 0 eV": 1.61, "−0.3 to 0 eV": 1.25, "0 to 0.3 eV": 0.87, "0 to 1.5 eV": 0.65}, "shares_at_the_fermi_level_percent": {"Ni 3d": 50, "Pt 5d": 28, "Rh 4d": 13, "the rest": 9}, "states_at_the_fermi_level_per_eV_per_atom_of_its_element": {"Ni 3d": 1.24, "Rh 4d": 1.33, "Pt 5d": 0.55}}, "ground_state": {"method": "r²SCAN", "program": "our DFT code", "energy_above_hull_meV_per_atom": 7, "magnetic_order": "ferromagnetic"}, "notes_on_the_results": {"notes": ["Within 1.5 eV of the Fermi level the density of states, per eV and atom and averaged over about 0.1 eV, is highest (2.05) at −1.25 eV. Within 1.5 eV of the Fermi level it is lowest (0.24) at the upper end of that range."]}, "run_times": {"this_property": ["Our DFT code, r²SCAN single point with density of states (10 atoms, 507 k-points, 2,304-point k-mesh for the density of states, spin-polarised): 48 s on 16 vCPUs (AMD EPYC)."]}}